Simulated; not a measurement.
{"step": "Ti(N(CH3)2)2Cl2* → Ti(N(CH3)2)2Cl* + Cl*", "covered_by": "CH3*, 10 in the cell, or 7.1 a nm²", "face": "Al₃Ti(110)", "about": "Part of a network of reactions for the thermal atomic layer deposition of Al3Ti on itself. The slab was cut from the crystal at rev-vdW-DF2's lattice (a = 3.833, c = 8.610 Å), and is 8.1 Å thick, with its lowest 57% of atoms held and Al outermost. In rev-vdW-DF2 it had the lowest surface energy of 23 endings of 9 low-index faces that aren't polar, each in its smallest cell, at chemical potentials midway between those of the film's equilibria with its two neighbouring solids. In rev-vdW-DF2's tests of this slab with Cl, CO and an adatom, a finer k-mesh than the energies' moved an energy of adsorption by up to 0.03 eV (1.9%), a wider cell (where the site was the same) by 0.007 eV (0.5%), and more held layers by 0.07 eV (4.5%), where the percentages are of those energies' mean size.", "method": "Plane-wave PAW DFT in our DFT code. rev-vdW-DF2 made the structures and vibrations, from starts that learned potentials proposed, and r²SCAN+rVV10, optB88-vdW and RPBE are single points on those structures. optB88-vdW is close kin to rev-vdW-DF2, so their agreement shows little. RPBE has no dispersion, so it binds large fragments too weakly, to the slab and to each other. A star marks what is adsorbed. Energies are electronic, with no zero-point energy unless they say so. PET-MAD ran with D3 dispersion. The slab is Al66Ti18, with its lowest 48 atoms held, in a cell of 1.40 nm² by 30 Å, with a dipole correction. Its k-mesh is 2×2 shifted for structures and 3×3 shifted for energies, which are extrapolated from a Gaussian smearing of 0.2 eV. Each energy had a search for lower electronic states. rev-vdW-DF2's also tested for a magnet, and the other methods have spin only where it found one. In a bond or a structure the slab's atoms are marked (s) and the layer's (l), and z is from the slab's highest atom under the layer alone. Atoms count as bonded within 1.22 times the sum of their covalent radii plus 0.1 Å, and hollows of different stacking aren't told apart. Wavenumbers are with the slab held still, so by the reduced mass the stretch of a bond to one of its atoms is too low, by up to about half where that atom is much the lighter. The layer is held still too, so the stretch of a heavy atom's bond to one of its light atoms can be several times too low. The layer's copies are spectators, and whatever the equation names is added to them. Every structure has that same count, which stay whole on the slab but are arranged anew, and its energy is taken against the layer alone, as its own search arranged it, which needn't be the lowest way. What is added can squeeze the spectators into the rest of a small cell, which can cost more than on a wide face at this coverage. Only a metal atom that is added, bare or in a complex, may bond to spectators, and not if one of its ligands is their like. Any other bond to one counts as another species, and so as another step. Whether such a layer would form, or last at a process's temperature, isn't tested here. Each reactant and product is at its lowest found, in a cell of its own with the whole layer. But Ti(N(CH3)2)2Cl2* was sought by landing the free molecule, so a lower form may lie behind a barrier. A path may pass through such a form, and the values still count from the given one.", "the_layer_alone_in_rev-vdW-DF2": {"copies_by_their_bonds": {"C to 1 Al": 10}}, "search": "The learned potential PET-MAD began 18 scans and 40 guesses with the bonds half made, tried tops in 80 further arrangements of the spectators, and refined the lowest. DFT tried 3 of its lowest paths, and a lower one may exist. Moves between sites, of the spectators too, are taken to be faster than the step.", "known_errors": ["Against 15 barriers of small molecules on Ru, Rh, Ir and NiAl, derived from measurements (three are those of functionals that match molecular beams, one of them RPBE), the mean absolute error was 0.41 eV (46% of the mean size) in rev-vdW-DF2, 0.50 (55%) in r²SCAN+rVV10, 0.35 (39%) in optB88-vdW and 0.16 (18%) in RPBE. On average rev-vdW-DF2 put the 7 from the gas 0.56 eV (77%) too low, the 5 splittings on the surface 0.29 eV (31%) too low and the 3 recombinations 0.28 eV (22%) too high. In rev-vdW-DF2, 29 differences between them of over 0.2 eV (0.87 on average) were 58% off, and 86% had the right sign. So rev-vdW-DF2 missed our pass mark (0.2 eV and 25%, with differences under 50% off and 85% right in sign). RPBE met it. Trends between faces are barely tested. No measured case had a halogen, a precursor or a large ligand, or was on Mo or a silicide.", "In all 26 whole reactions that were checked against tabulated enthalpies (of metal halides, carbonyls and RuO₄), all four methods put the way from the gaseous precursor to the film too far uphill, by a mean 1.6 to 1.9 eV a molecule (47% to 57% of the mean size). Their spread doesn't show this error, and how it's shared among the steps is unknown.", "That check is of clean faces. Among spectators only two values were checked, water's binding among O on Ru and CO's barrier to burning among O on Rh (with 0.44 of a layer, against the measured 0.5), and the mean absolute error was 0.18 eV (20% of the mean size) in rev-vdW-DF2, 0.33 (37%) in r²SCAN+rVV10, 0.18 (21%) in optB88-vdW and 0.27 (30%) in RPBE. These are too few for a pass.", "A lower arrangement may exist. A fragment that is no step's reactant has seldom had such a start.", "Of 161 random states and tops on covered faces, a search twice as long from another seed found one lower by over 0.1 eV for 29 (18%), by 1.12 eV at most, and only a higher one for 25. It found one for 1 of the 2 that had none.", "In 14 random cases with no spin in the narrower cells, VASP's r²SCAN+rVV10 gave the saddles' heights over their two ends within 0.008 eV of this program's on average (1.0% of their mean size), and 0.04 eV at worst."], "outcome": "On the lowest proposed path DFT couldn't converge this step's saddle, so the barrier is only an estimate, which may be too high or too low. The top is no stationary point: DFT relaxed it with its reacting coordinates held where PET-MAD's path was highest, and with springs on any other bond within the adsorbate that was about to part. Its distances from the slab were held too, as a first relaxation slid away from that point or was otherwise unsound. ", "top_above_the_reactants_eV": {"clean": {"rev-vdW-DF2": 0.53, "r²SCAN+rVV10": 0.5, "optB88-vdW": 0.52, "RPBE": 0.4}}, "top_above_the_free_molecule_eV": {"clean": {"rev-vdW-DF2": -1.65, "r²SCAN+rVV10": -1.81, "optB88-vdW": -1.71, "RPBE": 0.23}}, "in_rev-vdW-DF2": {"apart": {"Ti(N(CH3)2)2Cl2*": "it lies clear of the slab"}, "at_the_top": {"bonds_to_the_slab_Å": {"Cl21–Al(s)": [2.33]}, "own_bonds_Å": {"Ti1–N6": 1.86, "C2–N6": 1.45, "N6–C7": 1.46, "Ti1–N15": 1.86, "C11–N15": 1.45, "N15–C16": 1.45, "Ti1–Cl20": 2.26}, "bader_charge_e": "not given, as its basins were doubtful", "work_function_eV": {"the_layer_alone": 4.74, "with_it": 3.86}, "wavenumbers_cm-1": "47i 17i 30 44 69 79 92 95 106 113 121 127 141 159 170 184 202 215 238 271 286 314 325 350 388 575 610 933 938 1042 1043 1045 1049 1096 1099 1133 1147 1241 1246 1385 1390 1395 1410 1414 1418 1426 1431 1437 1445 1454 1457 2884 2891 2893 2896 2933 2941 2952 2962 2969 3008 3022 3040", "to_the_nearest_spectators_Å": ["Ti1–C(l) 2.35", "H8–H(l) 1.95", "H10–H(l) 2.43"]}}, "notes": ["Ti(N(CH3)2)2Cl2* is bound differently on the clean face (Ti to 4 Al and 1 Ti; N to 1 Al (×2); Cl to 1 Al (×2)), so the two faces' values are of unlike states.", "The two faces' tops are bound in unlike ways, so their difference includes a change of path.", "In RPBE the reactant lies above the free molecule at this structure, so barriers and rates from that state mean little there."], "doubts": ["The barrier to getting through the layer from the gas has no estimate here, and may be what limits this step.", "Some of these results are doubtful; see the notes after them."], "notes_on_the_results": {"doubts": ["In rev-vdW-DF2 1 of 6 starts of Ti(N(CH3)2)2Cl2* didn't stay as they were. The lowest of those moved an atom of the surface by 2.3 Å, 0.61 eV below the given state, which may be short-lived.", "The layer itself may not last. In rev-vdW-DF2 a structure of it in which one of the slab's atoms left its site lay 0.38 eV lower, and was set aside.", "The clean face's top has a moment in r²SCAN+rVV10 that differs from rev-vdW-DF2's by over 2 μB, so that energy may include the slab's own magnetism."]}, "run_times": ["a search for a fragment's layers with the learned potential PET-MAD (172 atoms): 10,396 s on 16 vCPUs (AMD EPYC).", "anneals by molecular dynamics, and relaxations with a learned potential, and not DFT (124 atoms): 43 s on one shared H100.", "relaxations with a learned potential, and not DFT (124 atoms): 2 s on one shared H100.", "rev-vdW-DF2 relaxation of a slab in our DFT code, 5 runs (124 atoms): 129 to 323 s each on 16 vCPUs (AMD EPYC).", "rev-vdW-DF2 single point on a slab in our DFT code, with a search for lower electronic states, 4 runs (124 to 145 atoms): 26 to 404 s each on 16 vCPUs (AMD EPYC, Intel Xeon).", "a search for a fragment's poses with the learned potential PET-MAD (105 atoms): 1,803 s on 16 vCPUs (Intel Xeon).", "a search for a step's saddles with the learned potential PET-MAD, 2 runs (105 to 145 atoms): 518 to 4,749 s each on 16 vCPUs (Intel Xeon).", "a search for a fragment's poses among spectators with the learned potential PET-MAD (145 atoms): 914 s on 16 vCPUs (AMD EPYC).", "rev-vdW-DF2 search for a saddle and its ends in our DFT code, with the learned potential PET-MAD choosing the steps, 2 runs (145 atoms): 3,604 to 6,925 s each on 16 vCPUs (Intel Xeon).", "r²SCAN+rVV10 single point on a slab in our DFT code, with a search for lower electronic states, 2 runs (124 to 145 atoms): 296 to 373 s each on 16 vCPUs (Intel Xeon).", "optB88-vdW single point on a slab in our DFT code, with a search for lower electronic states, 2 runs (124 to 145 atoms): 45 to 210 s each on 16 vCPUs (AMD EPYC, Intel Xeon).", "RPBE single point on a slab in our DFT code, with a search for lower electronic states, 2 runs (124 to 145 atoms): 34 to 177 s each on 16 vCPUs (AMD EPYC, Intel Xeon).", "rev-vdW-DF2 relaxation of a held top in our DFT code, with the learned potential PET-MAD choosing the steps (145 atoms): 217 s on 16 vCPUs (Intel Xeon).", "rev-vdW-DF2 force constants of an adsorbate by finite differences in our DFT code, 4 runs (145 atoms): 691 to 2,587 s each on 16 vCPUs (Intel Xeon)."]}